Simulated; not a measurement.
{"formula": "AgZn2GaAl", "space_group": "P2_1/m", "property": "relaxed structure and formation energy", "method": {"name": "r²SCAN", "program": "dft", "known_error": "On alloys and other crystals with few anions or none in our tests, it missed measured formation enthalpies by 0.05 eV per atom and volumes by 1.5% on average. Its competing phases and elements may have used any of our builds. Put on one zero, their energies agreed within 0.13 meV per atom in nine of ten, but about one magnetic run in fifty ended in another state."}, "notes": ["A learned potential took the relaxation's first steps, and DFT finished it. No distortion of lower symmetry was looked for, except any that an order of spins or orbitals brings, so the crystal may be unstable against one.", "The hull is built from a list of measured and predicted phases of these elements, in the same method. Most of those were relaxed by a learned potential and then loosely by DFT, which in a few left the potential's cell as it was.", "In our tests the cohesive energies of 22 transition metals missed by 0.4 eV per atom on average, and a compound carries its elements' errors in proportion.", "The states at the Fermi level are averaged over about 0.1 eV.", "A label such as Zn1 counts that element's sites, in the structure's order.", "The formation energy is relative to fcc Ag, hcp Zn, α-Ga and fcc Al.", "Our list of phases has no other structure of this formula, so none was compared."], "structure": {"cell": {"a": 5.643, "b": 4.261, "c": 7.192, "beta": 101.46}, "sites": [["Ag", "2e", 0.046, 0.25, 0.2092], ["Zn", "2e", 0.3837, 0.25, 0.5619], ["Zn", "2e", 0.8836, 0.25, 0.5446], ["Ga", "2e", 0.7211, 0.25, 0.8852], ["Al", "2e", 0.5593, 0.25, 0.2028]], "relaxed_in": "r²SCAN", "before_relaxation": {"source": "a calculated one from the Alexandria database", "space_group": "P2_1/m", "cell": {"a": 5.619, "b": 4.368, "c": 7.341, "beta": 101.63}, "sites": [["Ag", "2e", 0.0503, 0.25, 0.2147], ["Zn", "2e", 0.3812, 0.25, 0.5713], ["Zn", "2e", 0.8807, 0.25, 0.5466], ["Ga", "2e", 0.7265, 0.25, 0.889], ["Al", "2e", 0.5572, 0.25, 0.2008]]}}, "values": {"formation_energy_eV_per_atom": 0.051, "energy_above_hull_meV_per_atom": 79, "cohesive_energy_eV_per_atom": 2.4, "band_gap_eV": 0.0, "states_at_fermi_level_per_eV_per_atom": 0.25, "unenhanced_sommerfeld_coefficient_mJ_per_K2_per_mol_of_atoms": 0.58, "density_g_per_cm3": 6.57, "volume_Å3_per_atom": 16.95, "magnetic_order": "none", "dimensions_of_bonding": 3, "is_polar": false, "nearest_neighbours_Å": {"Ga–Al": 2.62, "Zn–Zn": 2.63, "Ag–Ga": 2.66}, "neighbours": {"Ag": "3 Ga at 2.66 Å, 2 Al at 2.74 and 2.91 Å and 4 Zn (3 at 2.75 and 1 at 2.85 Å)", "Zn1": "6 Zn at 2.63 to 2.85 Å, 1 Ga at 2.70 Å, 3 Al (2 at 2.70 and 1 at 2.94 Å) and 1 Ag at 2.85 Å", "Zn2": "6 Zn at 2.63 to 2.85 Å, 3 Ag at 2.75 Å, 1 Al at 2.76 Å and 1 Ga at 2.78 Å", "Ga": "3 Al (1 at 2.62 and 2 at 2.65 Å), 3 Ag at 2.66 Å and 2 Zn at 2.70 and 2.78 Å", "Al": "3 Ga (1 at 2.62 and 2 at 2.65 Å), 4 Zn (2 at 2.70, 1 at 2.76 and 1 at 2.94 Å) and 2 Ag at 2.74 and 2.91 Å"}, "shortest_distances_of_other_pairs_Å": {"Al–Al": 3.57, "Ag–Ag": 3.64, "Ga–Ga": 3.89}, "lowest_mixture_of_other_formulas": [{"formula": "AgZn2", "space_group": "Fd-3m", "share_of_atoms": 0.6, "formation_energy_eV_per_atom": -0.048, "structure_is_by_analogy": true}, {"formula": "Al", "share_of_atoms": 0.2}, {"formula": "Ga", "share_of_atoms": 0.2}], "energy_above_that_mixture_meV_per_atom": 79}, "notes_on_the_results": {"notes": ["No lower state came from starting with parallel spins."]}, "run_times": {"relaxation_and_ground_state": ["The learned potential PET-MAD, first guess at the structure, which DFT may not use (10 atoms): 16 s on 4 vCPUs (AMD EPYC).", "r²SCAN single point, 2 runs (10 atoms): 9 s (200 k-points, light settings) and 13 s (60 k-points, spin-polarised) on 4 vCPUs (AMD EPYC).", "r²SCAN single point, 3 runs (10 atoms): from 7 s (200 k-points, spin-polarised, light settings) to 8 s (540 k-points) on 16 vCPUs (AMD EPYC), summing to 22 s.", "r²SCAN relaxation, 2 runs (10 atoms): 14 s (540 k-points, 5 steps) and 15 s (240 k-points, 6 steps) on 16 vCPUs (AMD EPYC).", "r²SCAN single point with band energies (10 atoms, 240 k-points, bands at 366 k-points): 10 s on 16 vCPUs (AMD EPYC).", "Together these used 19 vCPU-minutes."]}}